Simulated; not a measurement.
{"formula": "C18H18Cl2F4N2Pd", "space_group": "P-1", "property": "orbital make-up of the electronic states", "method": {"name": "r²SCAN+rVV10, with Löwdin's projections of the states", "program": "our DFT code", "known_error": "In our tests on 61 crystals, our DFT code and VASP agreed within 0.05 eV on a centre and 1 point on a share nine times in ten, but another choice of orbitals often changes a share by 10 to 60% of itself, and typically moves a centre by 0.1 eV, or by 0.3 for an early metal's d and 0.7 for a metal's p."}, "notes": ["Our DFT code projects the states on free atoms' orbitals, made orthogonal by Löwdin's method, and our own script averages over energy, so counts and shares are approximate.", "A shell's centre is the mean energy of the middle 80% of its filled states, over all its element's atoms, and its marks are the means around their 10% and 90% points. Its count includes its share of the bonds, so a formally empty shell has one too.", "Energies are from the valence-band top, and states are counted down to −12 eV. A shell may have gaps between its marks, so its centre is a mean and needn't be a level. Weight in a distant band can pull a mark far out, and the centre too.", "The shares of the highest filled and the lowest empty state are means over any states that are degenerate with them. Those within 0.3 eV can differ, since a flatter band nearby can outweigh that state.", "The rest of the states lies in shells that aren't named, such as most elements' outer s, or in no orbital, as between the atoms. Most metals' empty p shells aren't projected on, so their neighbours' counts and shares take in part of that weight.", "The remaining notes are on the crystal's structure and ground state.", "In a crystal of molecules, the gap in r²SCAN+rVV10 was typically 35 to 45% narrower than by G₀W₀ in our tests."], "caution": "Some of these results are doubtful; see the notes after them.", "structure": {"cell": {"a": 7.346, "b": 8.002, "c": 9.126, "alpha": 114.24, "beta": 104.17, "gamma": 95.25}, "sites": [["N", "2i", 0.1862, 0.8327, 0.0194], ["H", "2i", 0.1015, 0.4563, 0.8864], ["H", "2i", 0.1121, 0.0138, 0.2917], ["H", "2i", 0.2435, 0.8986, 0.3985], ["H", "2i", 0.2308, 0.3595, 0.4255], ["H", "2i", 0.3046, 0.9246, 0.8047], ["H", "2i", 0.3652, 0.092, 0.3892], ["H", "2i", 0.3773, 0.6114, 0.1926], ["H", "2i", 0.493, 0.6882, 0.0743], ["H", "2i", 0.449, 0.1772, 0.7026], ["Pd", "1a", 0, 0, 0], ["C", "2i", 0.1495, 0.5122, 0.8092], ["C", "2i", 0.1612, 0.3925, 0.6529], ["C", "2i", 0.2025, 0.7047, 0.8627], ["C", "2i", 0.2465, 0.9686, 0.3186], ["C", "2i", 0.2248, 0.4536, 0.549], ["C", "2i", 0.2832, 0.8418, 0.1617], ["C", "2i", 0.2639, 0.7747, 0.7621], ["C", "2i", 0.2755, 0.646, 0.6095], ["C", "2i", 0.4352, 0.7344, 0.1801], ["Cl", "2i", 0.2539, 0.2513, 0.0941], ["F", "2i", 0.1059, 0.2063, 0.599], ["F", "2i", 0.3392, 0.7107, 0.5117]], "relaxed_in": "r²SCAN+rVV10", "starting_structure": "a measured one from the Crystallography Open Database"}, "values": {"filled_shells": {"N 2p": {"electrons_per_atom": 3.6, "centre_eV": -5.3, "lower_mark_eV": -10.3, "upper_mark_eV": -1.8}, "H 1s": {"electrons_per_atom": 0.6, "centre_eV": -5.49, "lower_mark_eV": -8.5, "upper_mark_eV": -3.7}, "Pd 4d": {"electrons_per_atom": 8.7, "centre_eV": -1.51, "lower_mark_eV": -4.4, "upper_mark_eV": -0.1}, "C 2p": {"electrons_per_atom": 2.7, "centre_eV": -5.25, "lower_mark_eV": -9.1, "upper_mark_eV": -1.3}, "Cl 3p": {"electrons_per_atom": 5.6, "centre_eV": -1.64, "lower_mark_eV": -3.7, "upper_mark_eV": -0.2}, "F 2p": {"electrons_per_atom": 5.3, "centre_eV": -6.19, "lower_mark_eV": -9.6, "upper_mark_eV": -3.5}}, "shares_within_0.3_eV_of_the_valence_band_top_percent": {"Pd 4d": 49, "Cl 3p": 34, "C 2p": 9, "N 2p": 1, "F 2p": 1, "the rest": 5}, "shares_within_0.3_eV_of_the_conduction_band_bottom_percent": {"Pd 4d": 39, "Cl 3p": 22, "C 2p": 17, "N 2p": 12, "H 1s": 1, "the rest": 9}, "shares_of_the_highest_filled_state_percent": {"Pd 4d": 50, "Cl 3p": 46, "C 2p": 3, "the rest": 1}, "shares_of_the_lowest_empty_state_percent": {"Pd 4d": 37, "Cl 3p": 21, "C 2p": 21, "N 2p": 11, "H 1s": 1, "the rest": 9}}, "ground_state": {"method": "r²SCAN+rVV10", "program": "our DFT code", "energy_above_hull_meV_per_atom": 235, "magnetic_order": "none"}, "notes_on_the_results": {"notes": ["What a shell has below the lowest energy that is counted, as in the 2s bands of N, O and F, is left out, so its count can be short. That limit may run through a band here, so the marks and centres of N 2p may depend on it.", "The remaining notes are on the crystal's structure and ground state.", "The crystal's relaxation moved far from the starting structure.", "Its volume ends 8% smaller than in the measured structure from which it began. The calculation leaves out thermal and zero-point expansion."]}, "run_times": {"this_property": ["Our DFT code, r²SCAN+rVV10 single point with density of states (45 atoms, 4×4×4 k-mesh, 448-point k-mesh for the density of states): 65 s on 16 vCPUs (AMD EPYC)."]}}